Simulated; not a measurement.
{"formula": "CrRh6In5", "space_group": "Cmmm", "property": "orbital make-up of the electronic states", "method": {"name": "r²SCAN, with Löwdin's projections of the states", "program": "our DFT code", "known_error": "In our tests on 61 crystals, our DFT code and VASP agreed within 0.05 eV on a centre and 1 point on a share nine times in ten, but another choice of orbitals often changes a share by 10 to 60% of itself, and typically moves a centre by 0.1 eV, or by 0.3 for an early metal's d and 0.7 for a metal's p."}, "notes": ["Our DFT code projects the states on free atoms' orbitals, made orthogonal by Löwdin's method, and our own script averages over energy, so counts and shares are approximate.", "A shell's centre is the mean energy of the middle 80% of its filled states, over all its element's atoms, and its marks are the means around their 10% and 90% points. Its count includes its share of the bonds, so a formally empty shell has one too.", "Energies are from the Fermi level, and states are counted down to −12 eV, or −17 for Cr 3d, In 5s and In 5p. A shell may have gaps between its marks, so its centre is a mean and needn't be a level. Weight in a distant band can pull a mark far out, and the centre too.", "Densities of states are of both spins, and are converged to about 5%, except beside narrow peaks and in dips. Those at the Fermi level are averaged over about 0.1 eV, so beside a steep edge they take in its tail.", "The rest of the states lies in shells that aren't named, such as most elements' outer s, or in no orbital, as between the atoms. Most metals' empty p shells aren't projected on, so their neighbours' counts and shares take in part of that weight.", "These states are calculated without spin–orbit coupling, which would split In 5p.", "The remaining notes are on the crystal's structure and ground state.", "r²SCAN can give a metal moments that are too large, or that the real one lacks, and can choose the wrong order."], "structure": {"cell": {"a": 4.499, "b": 13.515, "c": 6.341}, "sites": [["Cr", "2a", 0, 0, 0], ["Rh", "4l", 0, 0.5, 0.248], ["Rh", "8n", 0, 0.1664, 0.2482], ["In", "2d", 0, 0, 0.5], ["In", "4i", 0, 0.3373, 0], ["In", "4j", 0, 0.3336, 0.5]], "relaxed_in": "r²SCAN", "starting_structure": "a calculated one from the Alexandria database"}, "values": {"filled_shells": {"Cr 3d": {"electrons_per_atom": 4.8, "centre_eV": -1.68, "lower_mark_eV": -3.9, "upper_mark_eV": -0.3}, "Rh 4d": {"electrons_per_atom": 8.5, "centre_eV": -2.49, "lower_mark_eV": -4.4, "upper_mark_eV": -1.1}, "In 5s": {"electrons_per_atom": 1.0, "centre_eV": -6.87, "lower_mark_eV": -9.0, "upper_mark_eV": -3.8}, "In 5p": {"electrons_per_atom": 2.0, "centre_eV": -4.05, "lower_mark_eV": -7.5, "upper_mark_eV": -1.5}}, "states_at_the_fermi_level_per_eV_per_atom": 0.39, "mean_states_per_eV_per_atom_in_ranges_from_the_fermi_level": {"−1.5 to 0 eV": 0.76, "−0.3 to 0 eV": 0.54, "0 to 0.3 eV": 0.34, "0 to 1.5 eV": 0.45}, "shares_at_the_fermi_level_percent": {"Rh 4d": 56, "Cr 3d": 25, "In 5p": 13, "In 5s": 1, "the rest": 4}, "states_at_the_fermi_level_per_eV_per_atom_of_its_element": {"Cr 3d": 1.18, "Rh 4d": 0.44, "In 5s": 0.013, "In 5p": 0.13}}, "ground_state": {"method": "r²SCAN", "program": "our DFT code", "energy_above_hull_meV_per_atom": 0, "magnetic_order": "antiferromagnetic"}, "notes_on_the_results": {"notes": ["Within 1.5 eV of the Fermi level the density of states, per eV and atom and averaged over about 0.1 eV, is highest (1.80) at the lower end of that range. Within 1.5 eV of the Fermi level it is lowest (0.31) at +0.15 eV."]}, "run_times": {"this_property": ["Our DFT code, r²SCAN single point with density of states (24 atoms, 192 k-points, 1,350-point k-mesh for the density of states, spin-polarised): 2.8 min on 16 vCPUs (AMD EPYC)."]}}